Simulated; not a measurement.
{"formula": "La2GaN3", "space_group": "C2/c", "property": "point defect", "of": {"defect": "Ga vacancy"}, "method": {"name": "r²SCAN supercell at one k-point, searched from several starting structures in PBEsol, corrected for its size, and set against HSE06's band edges", "program": "VASP 6.6.1, with our DFT code for the band edges and the permittivity, and pydefect 0.10.1 for the correction"}, "notes": ["Charges from +3 to −3 were calculated, in a supercell of 72 atoms whose images lie 10.2 Å apart. There, at one mean-value k-point, away from Γ, VASP relaxed 49 defect structures with PBEsol, and then, with r²SCAN, the best at each charge that the defect held. A relaxation stops, often at its first step in the second functional, once it is predicted to gain under 4 meV more in the first or 8 meV in the second, and that gain is counted. One that runs out of steps may have up to 50 meV left. The size correction (after Kumagai and Oba) uses a static permittivity of 35 to 42 by axis.", "At a charge of −1 or above, the vacancy's holes can bond the anions around it in many ways. So further starting structures brought those anions together, or moved one towards the empty site. The most promising new structures, if any, were also relaxed in r²SCAN, and count where it finds them clearly lower. A still lower one isn't ruled out. Much of the conduction-band bottom lies on La, whose 4f levels r²SCAN misplaces, so the defect's levels are less sure than usual.", "The remaining notes are on the crystal's structure and ground state.", "The gap in r²SCAN is typically 20 to 30% too narrow, by our tests."], "caution": "Some of these results are doubtful; see the notes after them.", "values": {"host_band_gap_eV": 2.63, "stable_charges": [3, -3], "further_charges_may_be_stable": true, "transition_levels": [{"charges": "+3/-3", "above_valence_band_eV": 1.19, "below_conduction_band_eV": 1.44}], "formation_energy_with_fermi_level_at_valence_band_top_eV": {"+3": 0.55, "+2": 1.81, "+1": 2.94, "0": 4.34, "-1": 5.79, "-2": 6.78, "-3": 7.67}, "formation_energy_with_fermi_level_in_mid_gap_eV": 3.73, "growth_for_these_energies": {"chemical_potentials_from_elements_at_0_K_eV": {"Ga": -0.48}, "in_equilibrium_with": ["solid LaN from our own calculations", "solid LaGaN (structure by analogy)"]}, "capture_of_a_carrier": {"charge_before": 3, "captures": "electron", "zero_phonon_line_eV": 1.37, "relaxation_energy_eV": 0.59, "mean_phonon_energy_meV": null, "huang_rhys_factor": null, "classical_barrier_to_nonradiative_capture_eV": null, "emission_peak_if_radiative_eV": 0.77, "emission_width_at_300_K_eV": 0.5}}, "structure": {"cell": {"a": 5.714, "b": 10.932, "c": 11.993, "beta": 93.48}, "sites": [["La", "8f", 0.2391, 0.1053, 0.4252], ["La", "8f", 0.2395, 0.2068, 0.8491], ["Ga", "8f", 0.2308, 0.4985, 0.3372], ["N", "4e", 0, 0.5982, 0.25], ["N", "4e", 0, 0.9926, 0.25], ["N", "8f", 0.1741, 0.3229, 0.3703], ["N", "8f", 0.2176, 0.1005, 0.0286]], "relaxed_in": "r²SCAN", "starting_structure": "a calculated one from the Materials Project"}, "ground_state": {"method": "r²SCAN", "program": "our DFT code", "energy_above_hull_meV_per_atom": 0, "magnetic_order": "none"}, "notes_on_the_results": {"notes": ["Aligned by the mean electrostatic potential, HSE06's valence-band top lies 0.45 eV below r²SCAN's, and its conduction-band bottom 0.09 eV above r²SCAN's, whose gap is 2.08 eV with the supercell's settings. Unless it is said below, a deep level stays put while those edges move, so its depth changes by that edge's shift.", "The level (+3/−3) takes more than one electron at once (negative U), and there the charge +2 lies 0.07 eV higher, +1 lies 0.02 eV higher, 0 lies 0.24 eV higher, −1 lies 0.50 eV higher and −2 lies 0.30 eV higher.", "At a charge of −3, its 4 nearest N (at first 1.91 to 1.99 Å away) move by up to 0.3 Å outwards. At a charge of +3, one N atom nearby moves 1.9 Å, into the empty site, and then has 2 N at 1.33 Å.", "At a charge of −1 it or the atoms near it can rearrange, but the best such structure that was found misses being stable by 0.50 eV where it comes nearest: one N atom nearby moves 2.2 Å, into the empty site, and then has 1 N at 1.37 Å.", "By these energies the crystal can't form from N₂ at 1000 K and 1 bar (−1.03 eV for N), so the growth that needs the least of that gas is taken, whether or not it is the best.", "At a charge of +3 the defect can capture an electron from the conduction-band bottom, which frees 1.37 eV. The atoms then rearrange, by 10.6 amu^½ Å in mass-weighted distance, and give 0.59 eV to phonons, so the emission peaks at 0.77 eV. Of that relaxation, 0.19 eV is the correction for the cell's size, mostly for the ions' polarisation beyond it. The motion and its forces are only those within the cell. An atom moves by 1.5 Å or more, so that distance is too long if a like site lies nearer. By the forces that set off that motion, the phonons' mean energy is 63 meV, and so the Huang–Rhys factor is 9.4. That makes the band 0.45 eV wide at half its height in the cold, and 0.50 eV at 300 K. The two states' parabolas cross 0.25 eV up, which is the classical barrier to capture without light. Any error in HSE06's gap passes into these energies. This capture is at the level (+3/+2), 1.26 eV above the valence-band top and 1.37 eV below the conduction-band bottom. That isn't among the levels above, since the state at a charge of +2 misses being stable by 0.07 eV where it comes nearest. In that state, with one unpaired electron and 63% of the atoms' spin on three N, one N atom nearby moves 1.9 Å, into the empty site, and then has 2 N at 1.38 Å. One pair of parabolas doesn't describe so long a move, so the phonons' energy, the Huang–Rhys factor and the barrier can't be trusted. In our tests in GaN, this method's emission peaks were 0.15 to 0.9 eV too low.", "With the Fermi level at the valence-band top, N on Ga's site and a distant vacancy of N together cost 0.9 eV less, so there this vacancy may turn into such a pair.", "With the Fermi level less than 0.07 eV below the conduction-band bottom its energy is below zero, so it would form until it had pushed the Fermi level back.", "Only the nearest neighbours are listed, so longer bonds may be left out. HSE06 often makes so wide a gap too narrow, by a few tenths of an eV or, in the widest, by over 2 eV, so levels may lie further from one edge or both than is given, and one just inside the true gap may be missed. The edges' error also passes into the formation energies of charged states, and of those with a shallow or localised carrier."], "on_the_method": {"known_error": "This sort of defect wasn't checked systematically, but donors' levels deeper than 0.1 eV were 0.4 eV from measured ones on average, and anion vacancies' 0.6 eV; formation energies were 0.5 eV off for Schottky and Frenkel pairs, nearly all in halides, and a like calculation of neutral oxygen vacancies was 0.8 eV off."}}, "run_times": {"this_property": ["Our DFT code, r²SCAN single point (24 atoms, 30 k-points): 16 s on 4 vCPUs (AMD EPYC).", "Our DFT code, HSE06 single point with band energies (24 atoms, 30 k-points, bands at 3 k-points): 4.5 min on 16 vCPUs (AMD EPYC).", "Our DFT code, r²SCAN single point with band energies (24 atoms, 75 k-points, bands at 4 k-points): 12 s on 16 vCPUs (AMD EPYC).", "Our DFT code, r²SCAN DFPT Γ-point phonons, permittivity and Born charges with their ground state (24 atoms, 48 k-points, further k-points of its own for the field's response): 1.7 min on 16 vCPUs (AMD EPYC).", "pydefect, finite-size charge corrections, 67 runs: 2 to 7 s each on 4 vCPUs (AMD EPYC), summing to 3.1 min.", "Its runs, timed or not, include those on the perfect crystal, and any on an element, but not those behind its hull of competing phases."]}}